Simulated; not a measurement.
{"formula": "K2SeO4", "space_group": "Fddd", "property": "effective masses", "method": {"name": "r²SCAN without spin–orbit coupling or phonons, as the bare bands' conductivity masses, averaged over each edge's carriers at 300 K", "program": "The DFT code and BoltzTraP2 26.3.1", "known_error": "We have no test on bands as narrow as its holes', whose masses depend strongly on the functional, and whose real carriers often hop as small polarons, while in our tests the electrons' masses of 12 semiconductors were 8% off HSE06's."}, "notes": ["A carrier's mass is the harmonic mean over directions.", "The distance to the next band is the least at one k-point, among the states within 0.1 eV of the edge.", "Coordinates of k are in the reciprocal axes of the conventional cell.", "The remaining notes are on the crystal's structure and ground state.", "The gap in r²SCAN is typically 20 to 30% too narrow, by our tests."], "values": {"electron_mass_mₑ": 0.59, "electron_masses_by_direction_mₑ": {"along a": 0.56, "along b": 0.57, "along c": 0.63}, "electron_density_of_states_mass_mₑ": 0.58, "effective_density_of_conduction_states_at_300_K_per_cm3": 1.1e+19, "conduction_bottom_at": "Γ", "distance_to_the_next_conduction_band_eV": 1.34, "hole_mass_mₑ": 9.8, "hole_masses_by_direction_mₑ": {"along c": 6.6, "along b": 10, "along a": 18}, "hole_density_of_states_mass_mₑ": 14, "effective_density_of_valence_states_at_300_K_per_cm3": 1.3e+21, "valence_top_at": "near k = (0.46, 0, 0)", "distance_to_the_next_valence_band_eV": 0.0}, "structure": {"origin_choice": 2, "cell": {"a": 6.675, "b": 10.933, "c": 14.042}, "sites": [["K", "16f", 0.125, 0.4433, 0.125], ["Se", "8a", 0.125, 0.125, 0.125], ["O", "32h", 0.0178, 0.2859, 0.4412]], "relaxed_in": "r²SCAN", "starting_structure": "a guess, made by putting other elements into another crystal's structure, and relaxing or resizing it with learned potentials"}, "ground_state": {"method": "r²SCAN", "program": "dft", "energy_above_hull_meV_per_atom": 14, "magnetic_order": "none"}, "notes_on_the_results": {"notes": ["The remaining notes are on the crystal's structure and ground state.", "The crystal lies 14 meV per atom above another structure of this formula, a measured one (COD 2106358) in space group Pnma."]}, "run_times": {"this_property": ["r²SCAN single point with band energies, 2 runs (14 atoms, 45 k-points): 8 s (bands at 1 k-point) and 21 s (bands at 44 k-points) on 4 vCPUs (Intel Xeon).", "r²SCAN single point with band energies, 4 runs (14 atoms, 45 k-points): from 12 s (bands at 138 k-points) to 29 s (bands at 257 k-points) on 16 vCPUs (Intel Xeon), summing to 81 s.", "BoltzTraP2, band interpolation and Boltzmann transport (14 atoms, 7 bands, 399 irreducible k-points): 6 s on 4 vCPUs (AMD EPYC).", "Together these used 24 vCPU-minutes."]}}